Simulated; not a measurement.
{"formula": "AgGaCl4", "space_group": "I-4", "property": "refractive index and optical absorption", "method": {"name": "r²SCAN+rVV10 by independent particles, moved to HSE06's gap, without excitons, local fields, phonons or spin–orbit coupling", "program": "dft", "known_error": "In our tests on 54 crystals with direct gaps over 1.2 eV, it missed the refractive index measured below the gap by 3% on average, while Abbe numbers were about a quarter too high, and absorption near the edge was often only half the measured."}, "notes": ["The onsets rest on HSE06's gap, which is too narrow in such halides, and leave out excitons, which lower a real edge and so take back part of that error. In our tests on five, that gap lay from 1.5 eV under the measured edge of absorption to 0.3 above it.", "The remaining notes are on the crystal's structure and ground state.", "r²SCAN+rVV10 puts Cu's and Ag's filled d levels too high, so such a compound's gap is typically 1 to 2 eV too narrow, and can close."], "caution": "Some of these results are doubtful; see the notes after them.", "values": {"refractive_index_at_long_wavelengths": 1.75, "electronic_permittivity": 3.06, "refractive_index_at_589_nm": 1.78, "refractive_index_at_589_nm_by_polarisation": {"across c": 1.78, "along c": 1.77}, "birefringence_at_long_wavelengths": 0.007, "birefringence_at_589_nm": 0.007, "abbe_number": 40, "onset_of_direct_absorption_at_1_per_μm_eV": 4.85, "onset_above_band_gap_eV": 0.07, "onset_of_direct_absorption_at_10_per_μm_eV": 5.91, "direct_absorption_at_589_nm_per_μm": 0, "efficiency_of_an_ideal_solar_cell_0.5_μm_thick_by_direct_absorption_percent": 0.0}, "structure": {"cell": {"a": 5.564, "c": 10.364}, "sites": [["Ag", "2a", 0, 0, 0], ["Ga", "2c", 0, 0.5, 0.25], ["Cl", "8g", 0.2029, 0.2447, 0.368]], "relaxed_in": "r²SCAN+rVV10", "starting_structure": "a calculated one, made by putting other elements into a structure from the Materials Project or the Crystallography Open Database and relaxing it with the learned potential PET-OMat"}, "ground_state": {"method": "r²SCAN+rVV10", "program": "dft", "energy_above_hull_meV_per_atom": 17, "magnetic_order": "none"}, "notes_on_the_results": {"notes": ["Every transition is moved up by 1.09 eV, which makes the least direct gap 4.80 eV, as in HSE06. The band gap in HSE06 is 4.77 eV, and without phonons nothing is absorbed between the two.", "The transition across r²SCAN+rVV10's least direct gap, at Γ, is allowed: its Kane energy 2|p|²/m is 1.70 eV, as a mean over polarisations (2.5 across c and 0.00 along c). That is summed over the 2 transitions within about 0.03 eV of the lowest.", "The polarisations' onsets lie close together: their spread, from where one reaches 1 per μm to where all do, is 0.07 eV.", "Up to 12 eV, the mean ε₂, smoothed by 0.1 eV, has peaks of 0.89 at 6.1 eV, 2.2 at 6.9 eV, 4.7 at 9.7 eV and 4.5 at 10.6 eV.", "Spin–orbit coupling, which is left out, narrows the band gap by 0.06 eV, and may move the onsets by as much.", "The remaining notes are on the crystal's structure and ground state.", "The crystal lies 17 meV per atom above another structure of this formula, one built by analogy with a form of LiGaCl₄, in space group P2_1/c."]}, "run_times": {"this_property": ["HSE06 single point with band energies (6 atoms, 32 k-points, bands at 3 k-points): 8 s on 16 vCPUs (AMD EPYC).", "r²SCAN+rVV10 single point with independent-particle optics (6 atoms, 5×5×5 k-mesh, 60 bands, k·p interpolation between the k-points): 20 s on 4 vCPUs (AMD EPYC).", "r²SCAN+rVV10 single point with independent-particle optics (6 atoms, 5×5×5 k-mesh, 1 k-point for the optics, 15 empty bands): 23 s on 4 vCPUs (AMD EPYC).", "Together these used 5.0 vCPU-minutes."]}}